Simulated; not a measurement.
{"series": "Wet etching by HF, with 3 further water molecules: M(OH)₂(H₂O)–SbH₂", "what_changes": "the element M", "about": "These values are gathered from the members' own records, and the series may have further members that aren't given here. A pair of members is compared in the methods that have both. The methods disagree on it if two put it in opposite orders, each by more than any stated margin, and it's otherwise too close to tell if one is within that margin. Signs are counted likewise. A percentage is null where the mean size is within the margin. Agreement between methods doesn't show that they're right.", "quantities": [{"quantity": "the free-energy barrier at 25 °C, in kJ/mol, as the largest rise from the separate reactants, their complex or an intermediate", "methods_and_checks": ["Each cluster is a free molecule, whose name gives the bond that breaks after a dash, or as atoms 1 and 2 of its SMILES, and one step's rate isn't a film's etch rate. The functionals' values are def2-TZVPD single points by PySCF 2.15.1, in SMD water unless another continuum is named, on B3LYP-D4's structures, which a learned potential proposed, and with B3LYP-D4's vibrations. Any CCSD(T) is Psi4 1.11's DLPNO, with MP2's correction to the basis limit and ωB97M-V's solvation. The separate reactants are the cluster alone, and the etchant with its waters, each at 1 mol/L but for water, which is pure. Every method's barrier is along the path whose top is the lowest found by ωB97M-V, though it may start from a minimum beside that path, and every method's highest free energy is on that same path, which needn't be the lowest by the other methods. These calculations missed their check against measurements. ωB97M-V's barriers are 13 kJ/mol (17%) off on average for molecules in water, and order 49 of 53 clearly different pairs rightly, but its differences are about as far off as the measured ones are large. Against films' etch rates it's 27 kJ/mol (30%) off for Si, Ge and their compounds, and 44 (54%) too low for metals' oxides. It orders only 24 of 35 clear pairs of films rightly, and wrongly makes nitride faster than silica in dilute HF, and Ge slower than Si in H₂O₂.", "A metal starts with at most four neighbours here, fewer than it has in many solids, and so may react far more easily than its film. Its levels include its uptake of water, which is taken to be fast, so they aren't like for like with a nonmetal's. It can take up only the case's own few waters, which it shares with any second metal, so it may still have too few."], "members": [{"member": "Al(OH)₂(H₂O)–SbH₂", "note": "Binding first.", "ωB97M-V": 31.1, "PBE0-D3(BJ)": 41.3, "r²SCAN-D4": 37.1, "LC-ωPBE-D3(BJ)": 35.2, "ωB97M-V in C-PCM": 40.6}, {"member": "Ga(OH)₂(H₂O)–SbH₂", "note": "Binding first.", "ωB97M-V": 106.1, "PBE0-D3(BJ)": 106.8, "r²SCAN-D4": 104.3, "ωB97M-V in C-PCM": 114.1}]}, {"quantity": "the path's highest free energy above the separate reactants at 25 °C, in kJ/mol", "methods_and_checks": ["Each cluster is a free molecule, whose name gives the bond that breaks after a dash, or as atoms 1 and 2 of its SMILES, and one step's rate isn't a film's etch rate. The functionals' values are def2-TZVPD single points by PySCF 2.15.1, in SMD water unless another continuum is named, on B3LYP-D4's structures, which a learned potential proposed, and with B3LYP-D4's vibrations. Any CCSD(T) is Psi4 1.11's DLPNO, with MP2's correction to the basis limit and ωB97M-V's solvation. The separate reactants are the cluster alone, and the etchant with its waters, each at 1 mol/L but for water, which is pure. Every method's barrier is along the path whose top is the lowest found by ωB97M-V, though it may start from a minimum beside that path, and every method's highest free energy is on that same path, which needn't be the lowest by the other methods. These calculations missed their check against measurements. ωB97M-V's barriers are 13 kJ/mol (17%) off on average for molecules in water, and order 49 of 53 clearly different pairs rightly, but its differences are about as far off as the measured ones are large. Against films' etch rates it's 27 kJ/mol (30%) off for Si, Ge and their compounds, and 44 (54%) too low for metals' oxides. It orders only 24 of 35 clear pairs of films rightly, and wrongly makes nitride faster than silica in dilute HF, and Ge slower than Si in H₂O₂.", "A metal starts with at most four neighbours here, fewer than it has in many solids, and so may react far more easily than its film. Its levels include its uptake of water, which is taken to be fast, so they aren't like for like with a nonmetal's. It can take up only the case's own few waters, which it shares with any second metal, so it may still have too few."], "members": [{"member": "Al(OH)₂(H₂O)–SbH₂", "ωB97M-V": 20.4, "PBE0-D3(BJ)": 20.5, "r²SCAN-D4": 15.5, "LC-ωPBE-D3(BJ)": 20.2, "ωB97M-V in C-PCM": 20.1}, {"member": "Ga(OH)₂(H₂O)–SbH₂", "ωB97M-V": 76.8, "PBE0-D3(BJ)": 72.2, "r²SCAN-D4": 68.5, "ωB97M-V in C-PCM": 73.5}]}, {"quantity": "the free energy of the whole reaction with the neutral reagent, between separate molecules with no explicit water at 25 °C, in kJ/mol", "methods_and_checks": ["Each cluster is a free molecule, whose name gives the bond that breaks after a dash, or as atoms 1 and 2 of its SMILES, and one step's rate isn't a film's etch rate. The functionals' values are def2-TZVPD single points by PySCF 2.15.1, in SMD water unless another continuum is named, on B3LYP-D4's structures, which a learned potential proposed, and with B3LYP-D4's vibrations. Any CCSD(T) is Psi4 1.11's DLPNO, with MP2's correction to the basis limit and ωB97M-V's solvation. The separate reactants are the cluster alone, and the etchant with its waters, each at 1 mol/L but for water, which is pure.", "Against eight measured equilibria, ωB97M-V's net reactions are 28 kJ/mol (109%) too favourable for the four in which HF replaces a borate's OH, and 6 (47%) off on average for the rest.", "Against the NBS tables (Wagman et al., J. Phys. Chem. Ref. Data 11, Suppl. 2, 1982), ωB97M-V in SMD hydrates a lone HF 14 kJ/mol (43%) too weakly, and a water 4 kJ/mol (16%) too strongly, which by itself makes the side with HF too high."], "members": [{"member": "Al(OH)₂(H₂O)–SbH₂", "ωB97M-V": -143.4, "PBE0-D3(BJ)": -127.7, "r²SCAN-D4": -145.2, "LC-ωPBE-D3(BJ)": -134.8, "CCSD(T)": -141.2, "ωB97M-V in C-PCM": -139.2}, {"member": "Ga(OH)₂(H₂O)–SbH₂", "ωB97M-V": -41.0, "PBE0-D3(BJ)": -29.3, "r²SCAN-D4": -42.1, "LC-ωPBE-D3(BJ)": -42.5, "CCSD(T)": -35.7, "ωB97M-V in C-PCM": -39.2}], "agreement": {"margin": 4.0, "all methods": {"on_each_member's_sign": {"agree": 2, "disagree": 0}, "on_each_pair's_order": {"agree": 1, "disagree": 0}}, "PBE0-D3(BJ) against ωB97M-V": {"on_each_member's_sign": {"agree": 2, "disagree": 0}, "on_each_pair's_order": {"agree": 1, "disagree": 0}, "mean_difference": 13.7, "mean_absolute_difference_as_percent_of_the_mean_size": 14.9, "mean_absolute_difference_in_changes_between_members_as_percent_of_their_mean_size": 3.9}, "r²SCAN-D4 against ωB97M-V": {"on_each_member's_sign": {"agree": 2, "disagree": 0}, "on_each_pair's_order": {"agree": 1, "disagree": 0}, "mean_difference": -1.45, "mean_absolute_difference_as_percent_of_the_mean_size": 1.6, "mean_absolute_difference_in_changes_between_members_as_percent_of_their_mean_size": 0.7}, "LC-ωPBE-D3(BJ) against ωB97M-V": {"on_each_member's_sign": {"agree": 2, "disagree": 0}, "on_each_pair's_order": {"agree": 1, "disagree": 0}, "mean_difference": 3.55, "mean_absolute_difference_as_percent_of_the_mean_size": 5.5, "mean_absolute_difference_in_changes_between_members_as_percent_of_their_mean_size": 9.9}, "CCSD(T) against ωB97M-V": {"on_each_member's_sign": {"agree": 2, "disagree": 0}, "on_each_pair's_order": {"agree": 1, "disagree": 0}, "mean_difference": 3.75, "mean_absolute_difference_as_percent_of_the_mean_size": 4.1, "mean_absolute_difference_in_changes_between_members_as_percent_of_their_mean_size": 3.0}, "ωB97M-V in C-PCM against ωB97M-V": {"on_each_member's_sign": {"agree": 2, "disagree": 0}, "on_each_pair's_order": {"agree": 1, "disagree": 0}, "mean_difference": 3.0, "mean_absolute_difference_as_percent_of_the_mean_size": 3.3, "mean_absolute_difference_in_changes_between_members_as_percent_of_their_mean_size": 2.3}}}]}